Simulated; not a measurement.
{"series": "Trapped holes in amorphous Ga–Zn oxide (Ga:Zn = 1:1)", "what_changes": "the site", "about": "These values are gathered from the members' own records, and the series may have further members that aren't given here. A pair of members is compared in the methods that have both. The methods disagree on it if two put it in opposite orders, each by more than any stated margin, and it's otherwise too close to tell if one is within that margin. Signs are counted likewise. A percentage is null where the mean size is within the margin. Agreement between methods doesn't show that they're right.", "quantities": [{"quantity": "the level (+2/0) from the conduction edge, in eV", "methods_and_checks": ["Plane-wave PAW DFT in our DFT code, in periodic amorphous cells of about 72 metal atoms that a learned potential quenched and r²SCAN relaxed. r²SCAN found the structures, and the hybrids are single points there. DD-PBE0 has 1/ε∞ of exact exchange, and HISS is a double range-separated hybrid. Each site is an O that was chosen for having the largest share of its cell's highest filled level in r²SCAN. \"HSE06, relaxed\" is no single point, but has each structure converged again in HSE06. At each charge DFT relaxed starting structures about the site. Where a first round of those gave a form of the wanted sort, with an even number of electrons, a learned potential proposed more. The lowest form of that sort was taken, which needn't be the lowest in the cell. Where hops were searched, it then settled, step by step, into any lower minimum that it reaches with its charge kept, either over less than 0.2 eV or, if that minimum is no hop away, by a way no higher than its lowest hop. The film wasn't annealed about it. No atom comes or goes, and charge 0 is the perfect film. At +2 two O are bonded, as a peroxide. The first starts lay within about 3.5 Å of the chosen O, and were followed wherever they relaxed to. At +1 one hole is trapped, within 4.2 Å of the chosen O, and may lie on other atoms. A single hole counts as trapped if two atoms have at least 0.45 of its spin in r²SCAN, by Hirshfeld's moments. r²SCAN tends to spread a hole, and to distort the film too little about it. It may find none where a hybrid would, and the hybrids' single points may bind one too weakly. That, or a missed form, would make the correlation energy U too low. So a hole was also relaxed in HSE06 directly, with the metals pushed back from one O near the defect, and the spin set there. It began from r²SCAN's lowest minimum, or from the form with no hole, and r²SCAN's starts may include its result. In \"HSE06, relaxed\", levels and comparisons between sites take the lower of the two forms, unless that hole went over 4.2 Å away. Where it's over 0.1 eV the lower, those comparisons leave out the other methods' values that involve this charge, as a film's means always do. They leave out those values in every method where HSE06's hole didn't stay at the defect, and r²SCAN's lies over 0.2 eV above one that spread or went elsewhere. A formation energy has the Fermi level at the same method's conduction edge and has Kumagai and Oba's correction for a charge's images. A level (q/q′) is the Fermi level at which those charges' lowest forms tie. Unless they say otherwise, levels are counted from the same method's conduction edge in the perfect cell, with its atoms at rest, so a positive one is in the band. The valence edge is that cell's highest filled level, and a level under it means that the holes would rather be in the band. Two charges' forms may lie at different places, and what is calculated from both then includes the energy of that move. A site that has no such form, as one that traps nothing, has no value. At 30 sites of ten such defects in three compositions, r²SCAN's search was repeated with up to twice the starts and other random shakes. Of their 55 forms, 51 kept their energy within 0.05 eV. The other four differed by 0.3 to 0.5 eV (20 to 35% of r²SCAN's mean gap), two each way, so a search can miss a lower form. In cells four times as large, relaxed again in r²SCAN at the lower cutoff and with no new search, 55 formation energies moved by 0.13 eV, and 39 levels by 0.12 (root mean squares; both about 9% of that gap). Those of charged added O, of two holes and of two trapped electrons moved by up to 0.5. One lone hole spread further there. At the same structures, 16 r²SCAN levels differed in VASP by 0.04 eV, and 47 formation energies by 0.08 (root mean squares; 3 and 6% of that gap). From each method's conduction edge, 27 two-electron levels of added O, and of N, F or Cl in an O's place, lay on average 0.60 eV higher in r²SCAN than in the RPA with G₀W₀'s edge, and 0.42 higher in HSE06 (20 and 14% of G₀W₀'s gap). DD-PBE0's and HISS's differed from the RPA's by 2 and 4% of it (root mean squares). No energy or level of this defect in an amorphous film was compared with a measurement, so those and their trends with composition are unchecked. We found no sound measured energy of a peroxide of In, Ga or Zn. In crystals, the enthalpies of making Li₂O₂, SrO₂ and BaO₂ from their metals' oxides and O₂ were compared with measured ones, at 298 K and with r²SCAN's harmonic modes. HSE06's were too high by 0.29 eV for each added O (a root mean square; 49% of their size), which misses our bar of 0.2 eV, DD-PBE0's by 49%, HISS's by 41% and r²SCAN's by 27%. HSE06's changes between metals were off by 17% of the measured changes, within our bar of 50%. In crystalline β-Ga₂O₃ a spin resonance is put down to a hole that traps itself on one O, though that is disputed. r²SCAN's search found none there, which is a miss. HSE06's direct relaxation was added after that, and so doesn't count, but traps one, with its level 0.14 eV (3% of the gap) over the valence edge. HSE06's gap of amorphous InGaZnO₄ is 21% under measured ones, and DD-PBE0's and HISS's are 8 to 9% over."], "members": [{"member": "cell 1, site 106", "r²SCAN": -2.18, "HSE06": -2.44, "DD-PBE0": -2.99, "HISS": -2.94, "HSE06, relaxed": -2.45}, {"member": "cell 2, site 114", "r²SCAN": -1.84, "HSE06": -2.07, "DD-PBE0": -2.59, "HISS": -2.48, "HSE06, relaxed": -2.07}, {"member": "cell 3, site 156", "r²SCAN": -2.14, "HSE06": -2.42, "DD-PBE0": -2.95, "HISS": -2.86, "HSE06, relaxed": -2.43}, {"member": "cell 4, site 102", "r²SCAN": -1.72, "HSE06": -2.0, "DD-PBE0": -2.59, "HISS": -2.57, "HSE06, relaxed": -2.01}, {"member": "cell 5, site 76", "r²SCAN": -2.08, "HSE06": -2.3, "DD-PBE0": -2.86, "HISS": -2.76, "HSE06, relaxed": -2.31}, {"member": "cell 6, site 86", "r²SCAN": -1.95, "HSE06": -2.22, "DD-PBE0": -2.76, "HISS": -2.66, "HSE06, relaxed": -2.22}, {"member": "cell 7, site 114", "r²SCAN": -2.17, "HSE06": -2.44, "DD-PBE0": -2.99, "HISS": -2.9, "HSE06, relaxed": -2.44}, {"member": "cell 8, site 89", "r²SCAN": -1.55, "HSE06": -1.79, "DD-PBE0": -2.33, "HISS": -2.22, "HSE06, relaxed": -1.8}], "agreement": {"margin": 0.05, "all methods": {"on_each_member's_sign": {"agree": 8, "disagree": 0}, "on_each_pair's_order": {"agree": 24, "disagree": 1, "too_close_to_tell": 3}}, "HSE06 against r²SCAN": {"on_each_member's_sign": {"agree": 8, "disagree": 0}, "on_each_pair's_order": {"agree": 25, "disagree": 0, "too_close_to_tell": 3}, "mean_difference": -0.256, "mean_absolute_difference_as_percent_of_the_mean_size": 13.1, "mean_absolute_difference_in_changes_between_members_as_percent_of_their_mean_size": 10.0}, "DD-PBE0 against r²SCAN": {"on_each_member's_sign": {"agree": 8, "disagree": 0}, "on_each_pair's_order": {"agree": 24, "disagree": 0, "too_close_to_tell": 4}, "mean_difference": -0.804, "mean_absolute_difference_as_percent_of_the_mean_size": 41.1, "mean_absolute_difference_in_changes_between_members_as_percent_of_their_mean_size": 14.7}, "HISS against r²SCAN": {"on_each_member's_sign": {"agree": 8, "disagree": 0}, "on_each_pair's_order": {"agree": 24, "disagree": 1, "too_close_to_tell": 3}, "mean_difference": -0.72, "mean_absolute_difference_as_percent_of_the_mean_size": 36.9, "mean_absolute_difference_in_changes_between_members_as_percent_of_their_mean_size": 27.0}, "HSE06, relaxed against r²SCAN": {"on_each_member's_sign": {"agree": 8, "disagree": 0}, "on_each_pair's_order": {"agree": 25, "disagree": 0, "too_close_to_tell": 3}, "mean_difference": -0.262, "mean_absolute_difference_as_percent_of_the_mean_size": 13.4, "mean_absolute_difference_in_changes_between_members_as_percent_of_their_mean_size": 10.1}}}, {"quantity": "the level (+2/+1) from the conduction edge, in eV", "methods_and_checks": ["Plane-wave PAW DFT in our DFT code, in periodic amorphous cells of about 72 metal atoms that a learned potential quenched and r²SCAN relaxed. r²SCAN found the structures, and the hybrids are single points there. DD-PBE0 has 1/ε∞ of exact exchange, and HISS is a double range-separated hybrid. Each site is an O that was chosen for having the largest share of its cell's highest filled level in r²SCAN. \"HSE06, relaxed\" is no single point, but has each structure converged again in HSE06. At each charge DFT relaxed starting structures about the site. Where a first round of those gave a form of the wanted sort, with an even number of electrons, a learned potential proposed more. The lowest form of that sort was taken, which needn't be the lowest in the cell. Where hops were searched, it then settled, step by step, into any lower minimum that it reaches with its charge kept, either over less than 0.2 eV or, if that minimum is no hop away, by a way no higher than its lowest hop. The film wasn't annealed about it. No atom comes or goes, and charge 0 is the perfect film. At +2 two O are bonded, as a peroxide. The first starts lay within about 3.5 Å of the chosen O, and were followed wherever they relaxed to. At +1 one hole is trapped, within 4.2 Å of the chosen O, and may lie on other atoms. A single hole counts as trapped if two atoms have at least 0.45 of its spin in r²SCAN, by Hirshfeld's moments. r²SCAN tends to spread a hole, and to distort the film too little about it. It may find none where a hybrid would, and the hybrids' single points may bind one too weakly. That, or a missed form, would make the correlation energy U too low. So a hole was also relaxed in HSE06 directly, with the metals pushed back from one O near the defect, and the spin set there. It began from r²SCAN's lowest minimum, or from the form with no hole, and r²SCAN's starts may include its result. In \"HSE06, relaxed\", levels and comparisons between sites take the lower of the two forms, unless that hole went over 4.2 Å away. Where it's over 0.1 eV the lower, those comparisons leave out the other methods' values that involve this charge, as a film's means always do. They leave out those values in every method where HSE06's hole didn't stay at the defect, and r²SCAN's lies over 0.2 eV above one that spread or went elsewhere. A formation energy has the Fermi level at the same method's conduction edge and has Kumagai and Oba's correction for a charge's images. A level (q/q′) is the Fermi level at which those charges' lowest forms tie. Unless they say otherwise, levels are counted from the same method's conduction edge in the perfect cell, with its atoms at rest, so a positive one is in the band. The valence edge is that cell's highest filled level, and a level under it means that the holes would rather be in the band. Two charges' forms may lie at different places, and what is calculated from both then includes the energy of that move. A site that has no such form, as one that traps nothing, has no value. At 30 sites of ten such defects in three compositions, r²SCAN's search was repeated with up to twice the starts and other random shakes. Of their 55 forms, 51 kept their energy within 0.05 eV. The other four differed by 0.3 to 0.5 eV (20 to 35% of r²SCAN's mean gap), two each way, so a search can miss a lower form. In cells four times as large, relaxed again in r²SCAN at the lower cutoff and with no new search, 55 formation energies moved by 0.13 eV, and 39 levels by 0.12 (root mean squares; both about 9% of that gap). Those of charged added O, of two holes and of two trapped electrons moved by up to 0.5. One lone hole spread further there. At the same structures, 16 r²SCAN levels differed in VASP by 0.04 eV, and 47 formation energies by 0.08 (root mean squares; 3 and 6% of that gap). From each method's conduction edge, 27 two-electron levels of added O, and of N, F or Cl in an O's place, lay on average 0.60 eV higher in r²SCAN than in the RPA with G₀W₀'s edge, and 0.42 higher in HSE06 (20 and 14% of G₀W₀'s gap). DD-PBE0's and HISS's differed from the RPA's by 2 and 4% of it (root mean squares). No energy or level of this defect in an amorphous film was compared with a measurement, so those and their trends with composition are unchecked. We found no sound measured energy of a peroxide of In, Ga or Zn. In crystals, the enthalpies of making Li₂O₂, SrO₂ and BaO₂ from their metals' oxides and O₂ were compared with measured ones, at 298 K and with r²SCAN's harmonic modes. HSE06's were too high by 0.29 eV for each added O (a root mean square; 49% of their size), which misses our bar of 0.2 eV, DD-PBE0's by 49%, HISS's by 41% and r²SCAN's by 27%. HSE06's changes between metals were off by 17% of the measured changes, within our bar of 50%. In crystalline β-Ga₂O₃ a spin resonance is put down to a hole that traps itself on one O, though that is disputed. r²SCAN's search found none there, which is a miss. HSE06's direct relaxation was added after that, and so doesn't count, but traps one, with its level 0.14 eV (3% of the gap) over the valence edge. HSE06's gap of amorphous InGaZnO₄ is 21% under measured ones, and DD-PBE0's and HISS's are 8 to 9% over."], "members": [{"member": "cell 1, site 106", "HSE06, relaxed": -2.29}, {"member": "cell 2, site 114", "note": "Its charges' forms lie 2.2 Å apart.", "r²SCAN": -1.7, "HSE06": -1.35, "DD-PBE0": -1.7, "HISS": -1.37, "HSE06, relaxed": -1.56}, {"member": "cell 3, site 156", "note": "Its charges' forms lie 2.6 Å apart.", "r²SCAN": -2.12, "HSE06": -2.28, "DD-PBE0": -2.86, "HISS": -2.84, "HSE06, relaxed": -2.37}, {"member": "cell 4, site 102", "HSE06, relaxed": -1.52}, {"member": "cell 5, site 76", "note": "Its charges' forms lie 5.7 Å apart.", "HSE06, relaxed": -1.64}, {"member": "cell 6, site 86", "r²SCAN": -1.99, "HSE06": -1.93, "DD-PBE0": -2.45, "HISS": -2.35, "HSE06, relaxed": -2.0}, {"member": "cell 7, site 114", "note": "Its charges' forms lie 2.4 Å apart.", "HSE06, relaxed": -2.21}, {"member": "cell 8, site 89", "r²SCAN": -1.68, "HSE06": -1.5, "DD-PBE0": -1.96, "HISS": -1.77, "HSE06, relaxed": -1.58}], "agreement": {"margin": 0.05, "all methods": {"on_each_member's_sign": {"agree": 4, "disagree": 0}, "on_each_pair's_order": {"agree": 5, "disagree": 0, "too_close_to_tell": 1}}, "r²SCAN against HSE06, relaxed": {"on_each_member's_sign": {"agree": 4, "disagree": 0}, "on_each_pair's_order": {"agree": 5, "disagree": 0, "too_close_to_tell": 1}, "mean_difference": 0.005, "mean_absolute_difference_as_percent_of_the_mean_size": 6.7, "mean_absolute_difference_in_changes_between_members_as_percent_of_their_mean_size": 44.9}, "HSE06 against HSE06, relaxed": {"on_each_member's_sign": {"agree": 4, "disagree": 0}, "on_each_pair's_order": {"agree": 5, "disagree": 0, "too_close_to_tell": 1}, "mean_difference": 0.113, "mean_absolute_difference_as_percent_of_the_mean_size": 6.0, "mean_absolute_difference_in_changes_between_members_as_percent_of_their_mean_size": 15.1}, "DD-PBE0 against HSE06, relaxed": {"on_each_member's_sign": {"agree": 4, "disagree": 0}, "on_each_pair's_order": {"agree": 5, "disagree": 0, "too_close_to_tell": 1}, "mean_difference": -0.365, "mean_absolute_difference_as_percent_of_the_mean_size": 19.4, "mean_absolute_difference_in_changes_between_members_as_percent_of_their_mean_size": 39.3}, "HISS against HSE06, relaxed": {"on_each_member's_sign": {"agree": 4, "disagree": 0}, "on_each_pair's_order": {"agree": 5, "disagree": 0, "too_close_to_tell": 1}, "mean_difference": -0.205, "mean_absolute_difference_as_percent_of_the_mean_size": 16.0, "mean_absolute_difference_in_changes_between_members_as_percent_of_their_mean_size": 75.1}}}, {"quantity": "the level (+1/0) from the conduction edge, in eV", "methods_and_checks": ["Plane-wave PAW DFT in our DFT code, in periodic amorphous cells of about 72 metal atoms that a learned potential quenched and r²SCAN relaxed. r²SCAN found the structures, and the hybrids are single points there. DD-PBE0 has 1/ε∞ of exact exchange, and HISS is a double range-separated hybrid. Each site is an O that was chosen for having the largest share of its cell's highest filled level in r²SCAN. \"HSE06, relaxed\" is no single point, but has each structure converged again in HSE06. At each charge DFT relaxed starting structures about the site. Where a first round of those gave a form of the wanted sort, with an even number of electrons, a learned potential proposed more. The lowest form of that sort was taken, which needn't be the lowest in the cell. Where hops were searched, it then settled, step by step, into any lower minimum that it reaches with its charge kept, either over less than 0.2 eV or, if that minimum is no hop away, by a way no higher than its lowest hop. The film wasn't annealed about it. No atom comes or goes, and charge 0 is the perfect film. At +2 two O are bonded, as a peroxide. The first starts lay within about 3.5 Å of the chosen O, and were followed wherever they relaxed to. At +1 one hole is trapped, within 4.2 Å of the chosen O, and may lie on other atoms. A single hole counts as trapped if two atoms have at least 0.45 of its spin in r²SCAN, by Hirshfeld's moments. r²SCAN tends to spread a hole, and to distort the film too little about it. It may find none where a hybrid would, and the hybrids' single points may bind one too weakly. That, or a missed form, would make the correlation energy U too low. So a hole was also relaxed in HSE06 directly, with the metals pushed back from one O near the defect, and the spin set there. It began from r²SCAN's lowest minimum, or from the form with no hole, and r²SCAN's starts may include its result. In \"HSE06, relaxed\", levels and comparisons between sites take the lower of the two forms, unless that hole went over 4.2 Å away. Where it's over 0.1 eV the lower, those comparisons leave out the other methods' values that involve this charge, as a film's means always do. They leave out those values in every method where HSE06's hole didn't stay at the defect, and r²SCAN's lies over 0.2 eV above one that spread or went elsewhere. A formation energy has the Fermi level at the same method's conduction edge and has Kumagai and Oba's correction for a charge's images. A level (q/q′) is the Fermi level at which those charges' lowest forms tie. Unless they say otherwise, levels are counted from the same method's conduction edge in the perfect cell, with its atoms at rest, so a positive one is in the band. The valence edge is that cell's highest filled level, and a level under it means that the holes would rather be in the band. Two charges' forms may lie at different places, and what is calculated from both then includes the energy of that move. A site that has no such form, as one that traps nothing, has no value. At 30 sites of ten such defects in three compositions, r²SCAN's search was repeated with up to twice the starts and other random shakes. Of their 55 forms, 51 kept their energy within 0.05 eV. The other four differed by 0.3 to 0.5 eV (20 to 35% of r²SCAN's mean gap), two each way, so a search can miss a lower form. In cells four times as large, relaxed again in r²SCAN at the lower cutoff and with no new search, 55 formation energies moved by 0.13 eV, and 39 levels by 0.12 (root mean squares; both about 9% of that gap). Those of charged added O, of two holes and of two trapped electrons moved by up to 0.5. One lone hole spread further there. At the same structures, 16 r²SCAN levels differed in VASP by 0.04 eV, and 47 formation energies by 0.08 (root mean squares; 3 and 6% of that gap). From each method's conduction edge, 27 two-electron levels of added O, and of N, F or Cl in an O's place, lay on average 0.60 eV higher in r²SCAN than in the RPA with G₀W₀'s edge, and 0.42 higher in HSE06 (20 and 14% of G₀W₀'s gap). DD-PBE0's and HISS's differed from the RPA's by 2 and 4% of it (root mean squares). No energy or level of this defect in an amorphous film was compared with a measurement, so those and their trends with composition are unchecked. We found no sound measured energy of a peroxide of In, Ga or Zn. In crystals, the enthalpies of making Li₂O₂, SrO₂ and BaO₂ from their metals' oxides and O₂ were compared with measured ones, at 298 K and with r²SCAN's harmonic modes. HSE06's were too high by 0.29 eV for each added O (a root mean square; 49% of their size), which misses our bar of 0.2 eV, DD-PBE0's by 49%, HISS's by 41% and r²SCAN's by 27%. HSE06's changes between metals were off by 17% of the measured changes, within our bar of 50%. In crystalline β-Ga₂O₃ a spin resonance is put down to a hole that traps itself on one O, though that is disputed. r²SCAN's search found none there, which is a miss. HSE06's direct relaxation was added after that, and so doesn't count, but traps one, with its level 0.14 eV (3% of the gap) over the valence edge. HSE06's gap of amorphous InGaZnO₄ is 21% under measured ones, and DD-PBE0's and HISS's are 8 to 9% over."], "members": [{"member": "cell 1, site 106", "HSE06, relaxed": -2.6}, {"member": "cell 2, site 114", "r²SCAN": -1.98, "HSE06": -2.78, "DD-PBE0": -3.48, "HISS": -3.6, "HSE06, relaxed": -2.58}, {"member": "cell 3, site 156", "r²SCAN": -2.15, "HSE06": -2.56, "DD-PBE0": -3.04, "HISS": -2.87, "HSE06, relaxed": -2.49}, {"member": "cell 4, site 102", "HSE06, relaxed": -2.5}, {"member": "cell 5, site 76", "HSE06, relaxed": -2.98}, {"member": "cell 6, site 86", "r²SCAN": -1.91, "HSE06": -2.51, "DD-PBE0": -3.07, "HISS": -2.96, "HSE06, relaxed": -2.44}, {"member": "cell 7, site 114", "HSE06, relaxed": -2.67}, {"member": "cell 8, site 89", "r²SCAN": -1.42, "HSE06": -2.09, "DD-PBE0": -2.7, "HISS": -2.67, "HSE06, relaxed": -2.02}], "agreement": {"margin": 0.05, "all methods": {"on_each_member's_sign": {"agree": 4, "disagree": 0}, "on_each_pair's_order": {"agree": 4, "disagree": 2}}, "r²SCAN against HSE06, relaxed": {"on_each_member's_sign": {"agree": 4, "disagree": 0}, "on_each_pair's_order": {"agree": 4, "disagree": 1, "too_close_to_tell": 1}, "mean_difference": 0.518, "mean_absolute_difference_as_percent_of_the_mean_size": 21.7, "mean_absolute_difference_in_changes_between_members_as_percent_of_their_mean_size": 49.1}, "HSE06 against HSE06, relaxed": {"on_each_member's_sign": {"agree": 4, "disagree": 0}, "on_each_pair's_order": {"agree": 5, "disagree": 0, "too_close_to_tell": 1}, "mean_difference": -0.102, "mean_absolute_difference_as_percent_of_the_mean_size": 4.3, "mean_absolute_difference_in_changes_between_members_as_percent_of_their_mean_size": 22.5}, "DD-PBE0 against HSE06, relaxed": {"on_each_member's_sign": {"agree": 4, "disagree": 0}, "on_each_pair's_order": {"agree": 5, "disagree": 0, "too_close_to_tell": 1}, "mean_difference": -0.69, "mean_absolute_difference_as_percent_of_the_mean_size": 29.0, "mean_absolute_difference_in_changes_between_members_as_percent_of_their_mean_size": 63.6}, "HISS against HSE06, relaxed": {"on_each_member's_sign": {"agree": 4, "disagree": 0}, "on_each_pair's_order": {"agree": 5, "disagree": 0, "too_close_to_tell": 1}, "mean_difference": -0.642, "mean_absolute_difference_as_percent_of_the_mean_size": 27.0, "mean_absolute_difference_in_changes_between_members_as_percent_of_their_mean_size": 118.5}}}, {"quantity": "the level (+2/0) over the valence edge, in eV", "methods_and_checks": ["Plane-wave PAW DFT in our DFT code, in periodic amorphous cells of about 72 metal atoms that a learned potential quenched and r²SCAN relaxed. r²SCAN found the structures, and the hybrids are single points there. DD-PBE0 has 1/ε∞ of exact exchange, and HISS is a double range-separated hybrid. Each site is an O that was chosen for having the largest share of its cell's highest filled level in r²SCAN. \"HSE06, relaxed\" is no single point, but has each structure converged again in HSE06. At each charge DFT relaxed starting structures about the site. Where a first round of those gave a form of the wanted sort, with an even number of electrons, a learned potential proposed more. The lowest form of that sort was taken, which needn't be the lowest in the cell. Where hops were searched, it then settled, step by step, into any lower minimum that it reaches with its charge kept, either over less than 0.2 eV or, if that minimum is no hop away, by a way no higher than its lowest hop. The film wasn't annealed about it. No atom comes or goes, and charge 0 is the perfect film. At +2 two O are bonded, as a peroxide. The first starts lay within about 3.5 Å of the chosen O, and were followed wherever they relaxed to. At +1 one hole is trapped, within 4.2 Å of the chosen O, and may lie on other atoms. A single hole counts as trapped if two atoms have at least 0.45 of its spin in r²SCAN, by Hirshfeld's moments. r²SCAN tends to spread a hole, and to distort the film too little about it. It may find none where a hybrid would, and the hybrids' single points may bind one too weakly. That, or a missed form, would make the correlation energy U too low. So a hole was also relaxed in HSE06 directly, with the metals pushed back from one O near the defect, and the spin set there. It began from r²SCAN's lowest minimum, or from the form with no hole, and r²SCAN's starts may include its result. In \"HSE06, relaxed\", levels and comparisons between sites take the lower of the two forms, unless that hole went over 4.2 Å away. Where it's over 0.1 eV the lower, those comparisons leave out the other methods' values that involve this charge, as a film's means always do. They leave out those values in every method where HSE06's hole didn't stay at the defect, and r²SCAN's lies over 0.2 eV above one that spread or went elsewhere. A formation energy has the Fermi level at the same method's conduction edge and has Kumagai and Oba's correction for a charge's images. A level (q/q′) is the Fermi level at which those charges' lowest forms tie. Unless they say otherwise, levels are counted from the same method's conduction edge in the perfect cell, with its atoms at rest, so a positive one is in the band. The valence edge is that cell's highest filled level, and a level under it means that the holes would rather be in the band. Two charges' forms may lie at different places, and what is calculated from both then includes the energy of that move. A site that has no such form, as one that traps nothing, has no value. At 30 sites of ten such defects in three compositions, r²SCAN's search was repeated with up to twice the starts and other random shakes. Of their 55 forms, 51 kept their energy within 0.05 eV. The other four differed by 0.3 to 0.5 eV (20 to 35% of r²SCAN's mean gap), two each way, so a search can miss a lower form. In cells four times as large, relaxed again in r²SCAN at the lower cutoff and with no new search, 55 formation energies moved by 0.13 eV, and 39 levels by 0.12 (root mean squares; both about 9% of that gap). Those of charged added O, of two holes and of two trapped electrons moved by up to 0.5. One lone hole spread further there. At the same structures, 16 r²SCAN levels differed in VASP by 0.04 eV, and 47 formation energies by 0.08 (root mean squares; 3 and 6% of that gap). From each method's conduction edge, 27 two-electron levels of added O, and of N, F or Cl in an O's place, lay on average 0.60 eV higher in r²SCAN than in the RPA with G₀W₀'s edge, and 0.42 higher in HSE06 (20 and 14% of G₀W₀'s gap). DD-PBE0's and HISS's differed from the RPA's by 2 and 4% of it (root mean squares). No energy or level of this defect in an amorphous film was compared with a measurement, so those and their trends with composition are unchecked. We found no sound measured energy of a peroxide of In, Ga or Zn. In crystals, the enthalpies of making Li₂O₂, SrO₂ and BaO₂ from their metals' oxides and O₂ were compared with measured ones, at 298 K and with r²SCAN's harmonic modes. HSE06's were too high by 0.29 eV for each added O (a root mean square; 49% of their size), which misses our bar of 0.2 eV, DD-PBE0's by 49%, HISS's by 41% and r²SCAN's by 27%. HSE06's changes between metals were off by 17% of the measured changes, within our bar of 50%. In crystalline β-Ga₂O₃ a spin resonance is put down to a hole that traps itself on one O, though that is disputed. r²SCAN's search found none there, which is a miss. HSE06's direct relaxation was added after that, and so doesn't count, but traps one, with its level 0.14 eV (3% of the gap) over the valence edge. HSE06's gap of amorphous InGaZnO₄ is 21% under measured ones, and DD-PBE0's and HISS's are 8 to 9% over."], "members": [{"member": "cell 1, site 106", "r²SCAN": -0.48, "HSE06": 0.47, "DD-PBE0": 1.2, "HISS": 0.93, "HSE06, relaxed": 0.5}, {"member": "cell 2, site 114", "r²SCAN": 0.05, "HSE06": 1.07, "DD-PBE0": 1.82, "HISS": 1.58, "HSE06, relaxed": 1.1}, {"member": "cell 3, site 156", "r²SCAN": -0.52, "HSE06": 0.43, "DD-PBE0": 1.16, "HISS": 0.9, "HSE06, relaxed": 0.44}, {"member": "cell 4, site 102", "r²SCAN": -0.11, "HSE06": 0.83, "DD-PBE0": 1.51, "HISS": 1.19, "HSE06, relaxed": 0.85}, {"member": "cell 5, site 76", "r²SCAN": -0.16, "HSE06": 0.86, "DD-PBE0": 1.58, "HISS": 1.34, "HSE06, relaxed": 0.88}, {"member": "cell 6, site 86", "r²SCAN": -0.19, "HSE06": 0.75, "DD-PBE0": 1.47, "HISS": 1.26, "HSE06, relaxed": 0.76}, {"member": "cell 7, site 114", "r²SCAN": -0.32, "HSE06": 0.65, "DD-PBE0": 1.36, "HISS": 1.08, "HSE06, relaxed": 0.67}, {"member": "cell 8, site 89", "r²SCAN": -0.21, "HSE06": 0.76, "DD-PBE0": 1.49, "HISS": 1.24, "HSE06, relaxed": 0.8}], "agreement": {"margin": 0.05, "all methods": {"on_each_member's_sign": {"agree": 0, "disagree": 7, "too_close_to_tell": 1}, "on_each_pair's_order": {"agree": 21, "disagree": 1, "too_close_to_tell": 6}}, "HSE06 against r²SCAN": {"on_each_member's_sign": {"agree": 0, "disagree": 7, "too_close_to_tell": 1}, "on_each_pair's_order": {"agree": 23, "disagree": 0, "too_close_to_tell": 5}, "mean_difference": 0.97, "mean_absolute_difference_as_percent_of_the_mean_size": 380.4, "mean_absolute_difference_in_changes_between_members_as_percent_of_their_mean_size": 16.4}, "DD-PBE0 against r²SCAN": {"on_each_member's_sign": {"agree": 0, "disagree": 7, "too_close_to_tell": 1}, "on_each_pair's_order": {"agree": 21, "disagree": 0, "too_close_to_tell": 7}, "mean_difference": 1.69, "mean_absolute_difference_as_percent_of_the_mean_size": 663.2, "mean_absolute_difference_in_changes_between_members_as_percent_of_their_mean_size": 23.8}, "HISS against r²SCAN": {"on_each_member's_sign": {"agree": 0, "disagree": 7, "too_close_to_tell": 1}, "on_each_pair's_order": {"agree": 21, "disagree": 1, "too_close_to_tell": 6}, "mean_difference": 1.43, "mean_absolute_difference_as_percent_of_the_mean_size": 561.8, "mean_absolute_difference_in_changes_between_members_as_percent_of_their_mean_size": 35.6}, "HSE06, relaxed against r²SCAN": {"on_each_member's_sign": {"agree": 0, "disagree": 7, "too_close_to_tell": 1}, "on_each_pair's_order": {"agree": 22, "disagree": 0, "too_close_to_tell": 6}, "mean_difference": 0.992, "mean_absolute_difference_as_percent_of_the_mean_size": 389.2, "mean_absolute_difference_in_changes_between_members_as_percent_of_their_mean_size": 19.9}}}, {"quantity": "the level (+2/+1) over the valence edge, in eV", "methods_and_checks": ["Plane-wave PAW DFT in our DFT code, in periodic amorphous cells of about 72 metal atoms that a learned potential quenched and r²SCAN relaxed. r²SCAN found the structures, and the hybrids are single points there. DD-PBE0 has 1/ε∞ of exact exchange, and HISS is a double range-separated hybrid. Each site is an O that was chosen for having the largest share of its cell's highest filled level in r²SCAN. \"HSE06, relaxed\" is no single point, but has each structure converged again in HSE06. At each charge DFT relaxed starting structures about the site. Where a first round of those gave a form of the wanted sort, with an even number of electrons, a learned potential proposed more. The lowest form of that sort was taken, which needn't be the lowest in the cell. Where hops were searched, it then settled, step by step, into any lower minimum that it reaches with its charge kept, either over less than 0.2 eV or, if that minimum is no hop away, by a way no higher than its lowest hop. The film wasn't annealed about it. No atom comes or goes, and charge 0 is the perfect film. At +2 two O are bonded, as a peroxide. The first starts lay within about 3.5 Å of the chosen O, and were followed wherever they relaxed to. At +1 one hole is trapped, within 4.2 Å of the chosen O, and may lie on other atoms. A single hole counts as trapped if two atoms have at least 0.45 of its spin in r²SCAN, by Hirshfeld's moments. r²SCAN tends to spread a hole, and to distort the film too little about it. It may find none where a hybrid would, and the hybrids' single points may bind one too weakly. That, or a missed form, would make the correlation energy U too low. So a hole was also relaxed in HSE06 directly, with the metals pushed back from one O near the defect, and the spin set there. It began from r²SCAN's lowest minimum, or from the form with no hole, and r²SCAN's starts may include its result. In \"HSE06, relaxed\", levels and comparisons between sites take the lower of the two forms, unless that hole went over 4.2 Å away. Where it's over 0.1 eV the lower, those comparisons leave out the other methods' values that involve this charge, as a film's means always do. They leave out those values in every method where HSE06's hole didn't stay at the defect, and r²SCAN's lies over 0.2 eV above one that spread or went elsewhere. A formation energy has the Fermi level at the same method's conduction edge and has Kumagai and Oba's correction for a charge's images. A level (q/q′) is the Fermi level at which those charges' lowest forms tie. Unless they say otherwise, levels are counted from the same method's conduction edge in the perfect cell, with its atoms at rest, so a positive one is in the band. The valence edge is that cell's highest filled level, and a level under it means that the holes would rather be in the band. Two charges' forms may lie at different places, and what is calculated from both then includes the energy of that move. A site that has no such form, as one that traps nothing, has no value. At 30 sites of ten such defects in three compositions, r²SCAN's search was repeated with up to twice the starts and other random shakes. Of their 55 forms, 51 kept their energy within 0.05 eV. The other four differed by 0.3 to 0.5 eV (20 to 35% of r²SCAN's mean gap), two each way, so a search can miss a lower form. In cells four times as large, relaxed again in r²SCAN at the lower cutoff and with no new search, 55 formation energies moved by 0.13 eV, and 39 levels by 0.12 (root mean squares; both about 9% of that gap). Those of charged added O, of two holes and of two trapped electrons moved by up to 0.5. One lone hole spread further there. At the same structures, 16 r²SCAN levels differed in VASP by 0.04 eV, and 47 formation energies by 0.08 (root mean squares; 3 and 6% of that gap). From each method's conduction edge, 27 two-electron levels of added O, and of N, F or Cl in an O's place, lay on average 0.60 eV higher in r²SCAN than in the RPA with G₀W₀'s edge, and 0.42 higher in HSE06 (20 and 14% of G₀W₀'s gap). DD-PBE0's and HISS's differed from the RPA's by 2 and 4% of it (root mean squares). No energy or level of this defect in an amorphous film was compared with a measurement, so those and their trends with composition are unchecked. We found no sound measured energy of a peroxide of In, Ga or Zn. In crystals, the enthalpies of making Li₂O₂, SrO₂ and BaO₂ from their metals' oxides and O₂ were compared with measured ones, at 298 K and with r²SCAN's harmonic modes. HSE06's were too high by 0.29 eV for each added O (a root mean square; 49% of their size), which misses our bar of 0.2 eV, DD-PBE0's by 49%, HISS's by 41% and r²SCAN's by 27%. HSE06's changes between metals were off by 17% of the measured changes, within our bar of 50%. In crystalline β-Ga₂O₃ a spin resonance is put down to a hole that traps itself on one O, though that is disputed. r²SCAN's search found none there, which is a miss. HSE06's direct relaxation was added after that, and so doesn't count, but traps one, with its level 0.14 eV (3% of the gap) over the valence edge. HSE06's gap of amorphous InGaZnO₄ is 21% under measured ones, and DD-PBE0's and HISS's are 8 to 9% over."], "members": [{"member": "cell 1, site 106", "HSE06, relaxed": 0.66}, {"member": "cell 2, site 114", "note": "Its charges' forms lie 2.2 Å apart.", "r²SCAN": 0.19, "HSE06": 1.79, "DD-PBE0": 2.71, "HISS": 2.7, "HSE06, relaxed": 1.61}, {"member": "cell 3, site 156", "note": "Its charges' forms lie 2.6 Å apart.", "r²SCAN": -0.51, "HSE06": 0.57, "DD-PBE0": 1.26, "HISS": 0.92, "HSE06, relaxed": 0.5}, {"member": "cell 4, site 102", "HSE06, relaxed": 1.35}, {"member": "cell 5, site 76", "note": "Its charges' forms lie 5.7 Å apart.", "HSE06, relaxed": 1.55}, {"member": "cell 6, site 86", "r²SCAN": -0.23, "HSE06": 1.04, "DD-PBE0": 1.79, "HISS": 1.56, "HSE06, relaxed": 0.98}, {"member": "cell 7, site 114", "note": "Its charges' forms lie 2.4 Å apart.", "HSE06, relaxed": 0.9}, {"member": "cell 8, site 89", "r²SCAN": -0.34, "HSE06": 1.06, "DD-PBE0": 1.86, "HISS": 1.69, "HSE06, relaxed": 1.02}], "agreement": {"margin": 0.05, "all methods": {"on_each_member's_sign": {"agree": 1, "disagree": 3}, "on_each_pair's_order": {"agree": 5, "disagree": 1}}, "r²SCAN against HSE06, relaxed": {"on_each_member's_sign": {"agree": 1, "disagree": 3}, "on_each_pair's_order": {"agree": 5, "disagree": 0, "too_close_to_tell": 1}, "mean_difference": -1.25, "mean_absolute_difference_as_percent_of_the_mean_size": 121.7, "mean_absolute_difference_in_changes_between_members_as_percent_of_their_mean_size": 40.9}, "HSE06 against HSE06, relaxed": {"on_each_member's_sign": {"agree": 4, "disagree": 0}, "on_each_pair's_order": {"agree": 5, "disagree": 0, "too_close_to_tell": 1}, "mean_difference": 0.0875, "mean_absolute_difference_as_percent_of_the_mean_size": 8.5, "mean_absolute_difference_in_changes_between_members_as_percent_of_their_mean_size": 12.8}, "DD-PBE0 against HSE06, relaxed": {"on_each_member's_sign": {"agree": 4, "disagree": 0}, "on_each_pair's_order": {"agree": 5, "disagree": 0, "too_close_to_tell": 1}, "mean_difference": 0.877, "mean_absolute_difference_as_percent_of_the_mean_size": 85.4, "mean_absolute_difference_in_changes_between_members_as_percent_of_their_mean_size": 31.2}, "HISS against HSE06, relaxed": {"on_each_member's_sign": {"agree": 4, "disagree": 0}, "on_each_pair's_order": {"agree": 5, "disagree": 0, "too_close_to_tell": 1}, "mean_difference": 0.69, "mean_absolute_difference_as_percent_of_the_mean_size": 67.2, "mean_absolute_difference_in_changes_between_members_as_percent_of_their_mean_size": 62.3}}}, {"quantity": "the level (+1/0) over the valence edge, in eV", "methods_and_checks": ["Plane-wave PAW DFT in our DFT code, in periodic amorphous cells of about 72 metal atoms that a learned potential quenched and r²SCAN relaxed. r²SCAN found the structures, and the hybrids are single points there. DD-PBE0 has 1/ε∞ of exact exchange, and HISS is a double range-separated hybrid. Each site is an O that was chosen for having the largest share of its cell's highest filled level in r²SCAN. \"HSE06, relaxed\" is no single point, but has each structure converged again in HSE06. At each charge DFT relaxed starting structures about the site. Where a first round of those gave a form of the wanted sort, with an even number of electrons, a learned potential proposed more. The lowest form of that sort was taken, which needn't be the lowest in the cell. Where hops were searched, it then settled, step by step, into any lower minimum that it reaches with its charge kept, either over less than 0.2 eV or, if that minimum is no hop away, by a way no higher than its lowest hop. The film wasn't annealed about it. No atom comes or goes, and charge 0 is the perfect film. At +2 two O are bonded, as a peroxide. The first starts lay within about 3.5 Å of the chosen O, and were followed wherever they relaxed to. At +1 one hole is trapped, within 4.2 Å of the chosen O, and may lie on other atoms. A single hole counts as trapped if two atoms have at least 0.45 of its spin in r²SCAN, by Hirshfeld's moments. r²SCAN tends to spread a hole, and to distort the film too little about it. It may find none where a hybrid would, and the hybrids' single points may bind one too weakly. That, or a missed form, would make the correlation energy U too low. So a hole was also relaxed in HSE06 directly, with the metals pushed back from one O near the defect, and the spin set there. It began from r²SCAN's lowest minimum, or from the form with no hole, and r²SCAN's starts may include its result. In \"HSE06, relaxed\", levels and comparisons between sites take the lower of the two forms, unless that hole went over 4.2 Å away. Where it's over 0.1 eV the lower, those comparisons leave out the other methods' values that involve this charge, as a film's means always do. They leave out those values in every method where HSE06's hole didn't stay at the defect, and r²SCAN's lies over 0.2 eV above one that spread or went elsewhere. A formation energy has the Fermi level at the same method's conduction edge and has Kumagai and Oba's correction for a charge's images. A level (q/q′) is the Fermi level at which those charges' lowest forms tie. Unless they say otherwise, levels are counted from the same method's conduction edge in the perfect cell, with its atoms at rest, so a positive one is in the band. The valence edge is that cell's highest filled level, and a level under it means that the holes would rather be in the band. Two charges' forms may lie at different places, and what is calculated from both then includes the energy of that move. A site that has no such form, as one that traps nothing, has no value. At 30 sites of ten such defects in three compositions, r²SCAN's search was repeated with up to twice the starts and other random shakes. Of their 55 forms, 51 kept their energy within 0.05 eV. The other four differed by 0.3 to 0.5 eV (20 to 35% of r²SCAN's mean gap), two each way, so a search can miss a lower form. In cells four times as large, relaxed again in r²SCAN at the lower cutoff and with no new search, 55 formation energies moved by 0.13 eV, and 39 levels by 0.12 (root mean squares; both about 9% of that gap). Those of charged added O, of two holes and of two trapped electrons moved by up to 0.5. One lone hole spread further there. At the same structures, 16 r²SCAN levels differed in VASP by 0.04 eV, and 47 formation energies by 0.08 (root mean squares; 3 and 6% of that gap). From each method's conduction edge, 27 two-electron levels of added O, and of N, F or Cl in an O's place, lay on average 0.60 eV higher in r²SCAN than in the RPA with G₀W₀'s edge, and 0.42 higher in HSE06 (20 and 14% of G₀W₀'s gap). DD-PBE0's and HISS's differed from the RPA's by 2 and 4% of it (root mean squares). No energy or level of this defect in an amorphous film was compared with a measurement, so those and their trends with composition are unchecked. We found no sound measured energy of a peroxide of In, Ga or Zn. In crystals, the enthalpies of making Li₂O₂, SrO₂ and BaO₂ from their metals' oxides and O₂ were compared with measured ones, at 298 K and with r²SCAN's harmonic modes. HSE06's were too high by 0.29 eV for each added O (a root mean square; 49% of their size), which misses our bar of 0.2 eV, DD-PBE0's by 49%, HISS's by 41% and r²SCAN's by 27%. HSE06's changes between metals were off by 17% of the measured changes, within our bar of 50%. In crystalline β-Ga₂O₃ a spin resonance is put down to a hole that traps itself on one O, though that is disputed. r²SCAN's search found none there, which is a miss. HSE06's direct relaxation was added after that, and so doesn't count, but traps one, with its level 0.14 eV (3% of the gap) over the valence edge. HSE06's gap of amorphous InGaZnO₄ is 21% under measured ones, and DD-PBE0's and HISS's are 8 to 9% over."], "members": [{"member": "cell 1, site 106", "HSE06, relaxed": 0.35}, {"member": "cell 2, site 114", "r²SCAN": -0.08, "HSE06": 0.36, "DD-PBE0": 0.93, "HISS": 0.47, "HSE06, relaxed": 0.59}, {"member": "cell 3, site 156", "r²SCAN": -0.53, "HSE06": 0.29, "DD-PBE0": 1.07, "HISS": 0.89, "HSE06, relaxed": 0.38}, {"member": "cell 4, site 102", "HSE06, relaxed": 0.36}, {"member": "cell 5, site 76", "HSE06, relaxed": 0.21}, {"member": "cell 6, site 86", "r²SCAN": -0.15, "HSE06": 0.46, "DD-PBE0": 1.16, "HISS": 0.95, "HSE06, relaxed": 0.54}, {"member": "cell 7, site 114", "HSE06, relaxed": 0.44}, {"member": "cell 8, site 89", "r²SCAN": -0.09, "HSE06": 0.47, "DD-PBE0": 1.12, "HISS": 0.79, "HSE06, relaxed": 0.58}], "agreement": {"margin": 0.05, "all methods": {"on_each_member's_sign": {"agree": 0, "disagree": 4}, "on_each_pair's_order": {"agree": 1, "disagree": 4, "too_close_to_tell": 1}}, "r²SCAN against HSE06, relaxed": {"on_each_member's_sign": {"agree": 0, "disagree": 4}, "on_each_pair's_order": {"agree": 3, "disagree": 0, "too_close_to_tell": 3}, "mean_difference": -0.735, "mean_absolute_difference_as_percent_of_the_mean_size": 140.7, "mean_absolute_difference_in_changes_between_members_as_percent_of_their_mean_size": 110.4}, "HSE06 against HSE06, relaxed": {"on_each_member's_sign": {"agree": 4, "disagree": 0}, "on_each_pair's_order": {"agree": 3, "disagree": 0, "too_close_to_tell": 3}, "mean_difference": -0.128, "mean_absolute_difference_as_percent_of_the_mean_size": 24.4, "mean_absolute_difference_in_changes_between_members_as_percent_of_their_mean_size": 70.1}, "DD-PBE0 against HSE06, relaxed": {"on_each_member's_sign": {"agree": 4, "disagree": 0}, "on_each_pair's_order": {"agree": 1, "disagree": 1, "too_close_to_tell": 4}, "mean_difference": 0.548, "mean_absolute_difference_as_percent_of_the_mean_size": 104.8, "mean_absolute_difference_in_changes_between_members_as_percent_of_their_mean_size": 168.7}, "HISS against HSE06, relaxed": {"on_each_member's_sign": {"agree": 4, "disagree": 0}, "on_each_pair's_order": {"agree": 1, "disagree": 2, "too_close_to_tell": 3}, "mean_difference": 0.253, "mean_absolute_difference_as_percent_of_the_mean_size": 59.8, "mean_absolute_difference_in_changes_between_members_as_percent_of_their_mean_size": 311.9}}}, {"quantity": "the correlation energy U, which is the second electron's level less the first's, in eV", "methods_and_checks": ["Plane-wave PAW DFT in our DFT code, in periodic amorphous cells of about 72 metal atoms that a learned potential quenched and r²SCAN relaxed. r²SCAN found the structures, and the hybrids are single points there. DD-PBE0 has 1/ε∞ of exact exchange, and HISS is a double range-separated hybrid. Each site is an O that was chosen for having the largest share of its cell's highest filled level in r²SCAN. \"HSE06, relaxed\" is no single point, but has each structure converged again in HSE06. At each charge DFT relaxed starting structures about the site. Where a first round of those gave a form of the wanted sort, with an even number of electrons, a learned potential proposed more. The lowest form of that sort was taken, which needn't be the lowest in the cell. Where hops were searched, it then settled, step by step, into any lower minimum that it reaches with its charge kept, either over less than 0.2 eV or, if that minimum is no hop away, by a way no higher than its lowest hop. The film wasn't annealed about it. No atom comes or goes, and charge 0 is the perfect film. At +2 two O are bonded, as a peroxide. The first starts lay within about 3.5 Å of the chosen O, and were followed wherever they relaxed to. At +1 one hole is trapped, within 4.2 Å of the chosen O, and may lie on other atoms. A single hole counts as trapped if two atoms have at least 0.45 of its spin in r²SCAN, by Hirshfeld's moments. r²SCAN tends to spread a hole, and to distort the film too little about it. It may find none where a hybrid would, and the hybrids' single points may bind one too weakly. That, or a missed form, would make the correlation energy U too low. So a hole was also relaxed in HSE06 directly, with the metals pushed back from one O near the defect, and the spin set there. It began from r²SCAN's lowest minimum, or from the form with no hole, and r²SCAN's starts may include its result. In \"HSE06, relaxed\", levels and comparisons between sites take the lower of the two forms, unless that hole went over 4.2 Å away. Where it's over 0.1 eV the lower, those comparisons leave out the other methods' values that involve this charge, as a film's means always do. They leave out those values in every method where HSE06's hole didn't stay at the defect, and r²SCAN's lies over 0.2 eV above one that spread or went elsewhere. A formation energy has the Fermi level at the same method's conduction edge and has Kumagai and Oba's correction for a charge's images. A level (q/q′) is the Fermi level at which those charges' lowest forms tie. Unless they say otherwise, levels are counted from the same method's conduction edge in the perfect cell, with its atoms at rest, so a positive one is in the band. The valence edge is that cell's highest filled level, and a level under it means that the holes would rather be in the band. Two charges' forms may lie at different places, and what is calculated from both then includes the energy of that move. A site that has no such form, as one that traps nothing, has no value. At 30 sites of ten such defects in three compositions, r²SCAN's search was repeated with up to twice the starts and other random shakes. Of their 55 forms, 51 kept their energy within 0.05 eV. The other four differed by 0.3 to 0.5 eV (20 to 35% of r²SCAN's mean gap), two each way, so a search can miss a lower form. In cells four times as large, relaxed again in r²SCAN at the lower cutoff and with no new search, 55 formation energies moved by 0.13 eV, and 39 levels by 0.12 (root mean squares; both about 9% of that gap). Those of charged added O, of two holes and of two trapped electrons moved by up to 0.5. One lone hole spread further there. At the same structures, 16 r²SCAN levels differed in VASP by 0.04 eV, and 47 formation energies by 0.08 (root mean squares; 3 and 6% of that gap). From each method's conduction edge, 27 two-electron levels of added O, and of N, F or Cl in an O's place, lay on average 0.60 eV higher in r²SCAN than in the RPA with G₀W₀'s edge, and 0.42 higher in HSE06 (20 and 14% of G₀W₀'s gap). DD-PBE0's and HISS's differed from the RPA's by 2 and 4% of it (root mean squares). No energy or level of this defect in an amorphous film was compared with a measurement, so those and their trends with composition are unchecked. We found no sound measured energy of a peroxide of In, Ga or Zn. In crystals, the enthalpies of making Li₂O₂, SrO₂ and BaO₂ from their metals' oxides and O₂ were compared with measured ones, at 298 K and with r²SCAN's harmonic modes. HSE06's were too high by 0.29 eV for each added O (a root mean square; 49% of their size), which misses our bar of 0.2 eV, DD-PBE0's by 49%, HISS's by 41% and r²SCAN's by 27%. HSE06's changes between metals were off by 17% of the measured changes, within our bar of 50%. In crystalline β-Ga₂O₃ a spin resonance is put down to a hole that traps itself on one O, though that is disputed. r²SCAN's search found none there, which is a miss. HSE06's direct relaxation was added after that, and so doesn't count, but traps one, with its level 0.14 eV (3% of the gap) over the valence edge. HSE06's gap of amorphous InGaZnO₄ is 21% under measured ones, and DD-PBE0's and HISS's are 8 to 9% over."], "members": [{"member": "cell 1, site 106", "HSE06, relaxed": -0.31}, {"member": "cell 2, site 114", "note": "Its charges' forms lie 2.2 Å apart.", "r²SCAN": -0.28, "HSE06": -1.43, "DD-PBE0": -1.78, "HISS": -2.23, "HSE06, relaxed": -1.02}, {"member": "cell 3, site 156", "note": "Its charges' forms lie 2.6 Å apart.", "r²SCAN": -0.03, "HSE06": -0.28, "DD-PBE0": -0.19, "HISS": -0.03, "HSE06, relaxed": -0.12}, {"member": "cell 4, site 102", "HSE06, relaxed": -0.98}, {"member": "cell 5, site 76", "note": "Its charges' forms lie 5.7 Å apart.", "HSE06, relaxed": -1.34}, {"member": "cell 6, site 86", "r²SCAN": 0.08, "HSE06": -0.58, "DD-PBE0": -0.62, "HISS": -0.62, "HSE06, relaxed": -0.44}, {"member": "cell 7, site 114", "note": "Its charges' forms lie 2.4 Å apart.", "HSE06, relaxed": -0.46}, {"member": "cell 8, site 89", "r²SCAN": 0.25, "HSE06": -0.59, "DD-PBE0": -0.74, "HISS": -0.9, "HSE06, relaxed": -0.44}], "agreement": {"margin": 0.05, "all methods": {"on_each_member's_sign": {"agree": 1, "disagree": 2, "too_close_to_tell": 1}, "on_each_pair's_order": {"agree": 3, "disagree": 3}}, "r²SCAN against HSE06, relaxed": {"on_each_member's_sign": {"agree": 1, "disagree": 2, "too_close_to_tell": 1}, "on_each_pair's_order": {"agree": 3, "disagree": 2, "too_close_to_tell": 1}, "mean_difference": 0.51, "mean_absolute_difference_as_percent_of_the_mean_size": 101.0, "mean_absolute_difference_in_changes_between_members_as_percent_of_their_mean_size": 78.5}, "HSE06 against HSE06, relaxed": {"on_each_member's_sign": {"agree": 4, "disagree": 0}, "on_each_pair's_order": {"agree": 5, "disagree": 0, "too_close_to_tell": 1}, "mean_difference": -0.215, "mean_absolute_difference_as_percent_of_the_mean_size": 42.6, "mean_absolute_difference_in_changes_between_members_as_percent_of_their_mean_size": 30.4}, "DD-PBE0 against HSE06, relaxed": {"on_each_member's_sign": {"agree": 4, "disagree": 0}, "on_each_pair's_order": {"agree": 5, "disagree": 0, "too_close_to_tell": 1}, "mean_difference": -0.328, "mean_absolute_difference_as_percent_of_the_mean_size": 64.9, "mean_absolute_difference_in_changes_between_members_as_percent_of_their_mean_size": 81.1}, "HISS against HSE06, relaxed": {"on_each_member's_sign": {"agree": 3, "disagree": 0, "too_close_to_tell": 1}, "on_each_pair's_order": {"agree": 5, "disagree": 0, "too_close_to_tell": 1}, "mean_difference": -0.44, "mean_absolute_difference_as_percent_of_the_mean_size": 96.0, "mean_absolute_difference_in_changes_between_members_as_percent_of_their_mean_size": 154.8}}}, {"quantity": "the formation energy at charge +2, in eV", "methods_and_checks": ["Plane-wave PAW DFT in our DFT code, in periodic amorphous cells of about 72 metal atoms that a learned potential quenched and r²SCAN relaxed. r²SCAN found the structures, and the hybrids are single points there. DD-PBE0 has 1/ε∞ of exact exchange, and HISS is a double range-separated hybrid. Each site is an O that was chosen for having the largest share of its cell's highest filled level in r²SCAN. \"HSE06, relaxed\" is no single point, but has each structure converged again in HSE06. At each charge DFT relaxed starting structures about the site. Where a first round of those gave a form of the wanted sort, with an even number of electrons, a learned potential proposed more. The lowest form of that sort was taken, which needn't be the lowest in the cell. Where hops were searched, it then settled, step by step, into any lower minimum that it reaches with its charge kept, either over less than 0.2 eV or, if that minimum is no hop away, by a way no higher than its lowest hop. The film wasn't annealed about it. No atom comes or goes, and charge 0 is the perfect film. At +2 two O are bonded, as a peroxide. The first starts lay within about 3.5 Å of the chosen O, and were followed wherever they relaxed to. At +1 one hole is trapped, within 4.2 Å of the chosen O, and may lie on other atoms. A single hole counts as trapped if two atoms have at least 0.45 of its spin in r²SCAN, by Hirshfeld's moments. r²SCAN tends to spread a hole, and to distort the film too little about it. It may find none where a hybrid would, and the hybrids' single points may bind one too weakly. That, or a missed form, would make the correlation energy U too low. So a hole was also relaxed in HSE06 directly, with the metals pushed back from one O near the defect, and the spin set there. It began from r²SCAN's lowest minimum, or from the form with no hole, and r²SCAN's starts may include its result. In \"HSE06, relaxed\", levels and comparisons between sites take the lower of the two forms, unless that hole went over 4.2 Å away. Where it's over 0.1 eV the lower, those comparisons leave out the other methods' values that involve this charge, as a film's means always do. They leave out those values in every method where HSE06's hole didn't stay at the defect, and r²SCAN's lies over 0.2 eV above one that spread or went elsewhere. A formation energy has the Fermi level at the same method's conduction edge and has Kumagai and Oba's correction for a charge's images. A level (q/q′) is the Fermi level at which those charges' lowest forms tie. Unless they say otherwise, levels are counted from the same method's conduction edge in the perfect cell, with its atoms at rest, so a positive one is in the band. The valence edge is that cell's highest filled level, and a level under it means that the holes would rather be in the band. Two charges' forms may lie at different places, and what is calculated from both then includes the energy of that move. A site that has no such form, as one that traps nothing, has no value. At 30 sites of ten such defects in three compositions, r²SCAN's search was repeated with up to twice the starts and other random shakes. Of their 55 forms, 51 kept their energy within 0.05 eV. The other four differed by 0.3 to 0.5 eV (20 to 35% of r²SCAN's mean gap), two each way, so a search can miss a lower form. In cells four times as large, relaxed again in r²SCAN at the lower cutoff and with no new search, 55 formation energies moved by 0.13 eV, and 39 levels by 0.12 (root mean squares; both about 9% of that gap). Those of charged added O, of two holes and of two trapped electrons moved by up to 0.5. One lone hole spread further there. At the same structures, 16 r²SCAN levels differed in VASP by 0.04 eV, and 47 formation energies by 0.08 (root mean squares; 3 and 6% of that gap). From each method's conduction edge, 27 two-electron levels of added O, and of N, F or Cl in an O's place, lay on average 0.60 eV higher in r²SCAN than in the RPA with G₀W₀'s edge, and 0.42 higher in HSE06 (20 and 14% of G₀W₀'s gap). DD-PBE0's and HISS's differed from the RPA's by 2 and 4% of it (root mean squares). No energy or level of this defect in an amorphous film was compared with a measurement, so those and their trends with composition are unchecked. We found no sound measured energy of a peroxide of In, Ga or Zn. In crystals, the enthalpies of making Li₂O₂, SrO₂ and BaO₂ from their metals' oxides and O₂ were compared with measured ones, at 298 K and with r²SCAN's harmonic modes. HSE06's were too high by 0.29 eV for each added O (a root mean square; 49% of their size), which misses our bar of 0.2 eV, DD-PBE0's by 49%, HISS's by 41% and r²SCAN's by 27%. HSE06's changes between metals were off by 17% of the measured changes, within our bar of 50%. In crystalline β-Ga₂O₃ a spin resonance is put down to a hole that traps itself on one O, though that is disputed. r²SCAN's search found none there, which is a miss. HSE06's direct relaxation was added after that, and so doesn't count, but traps one, with its level 0.14 eV (3% of the gap) over the valence edge. HSE06's gap of amorphous InGaZnO₄ is 21% under measured ones, and DD-PBE0's and HISS's are 8 to 9% over."], "members": [{"member": "cell 1, site 106", "r²SCAN": 4.36, "HSE06": 4.88, "DD-PBE0": 5.98, "HISS": 5.88, "HSE06, relaxed": 4.9}, {"member": "cell 2, site 114", "r²SCAN": 3.67, "HSE06": 4.14, "DD-PBE0": 5.19, "HISS": 4.96, "HSE06, relaxed": 4.15}, {"member": "cell 3, site 156", "r²SCAN": 4.28, "HSE06": 4.84, "DD-PBE0": 5.9, "HISS": 5.72, "HSE06, relaxed": 4.85}, {"member": "cell 4, site 102", "r²SCAN": 3.44, "HSE06": 4.0, "DD-PBE0": 5.17, "HISS": 5.14, "HSE06, relaxed": 4.01}, {"member": "cell 5, site 76", "r²SCAN": 4.16, "HSE06": 4.61, "DD-PBE0": 5.71, "HISS": 5.51, "HSE06, relaxed": 4.62}, {"member": "cell 6, site 86", "r²SCAN": 3.9, "HSE06": 4.43, "DD-PBE0": 5.52, "HISS": 5.31, "HSE06, relaxed": 4.44}, {"member": "cell 7, site 114", "r²SCAN": 4.33, "HSE06": 4.87, "DD-PBE0": 5.97, "HISS": 5.8, "HSE06, relaxed": 4.88}, {"member": "cell 8, site 89", "r²SCAN": 3.1, "HSE06": 3.59, "DD-PBE0": 4.65, "HISS": 4.44, "HSE06, relaxed": 3.6}], "agreement": {"margin": 0.05, "all methods": {"on_each_member's_sign": {"agree": 8, "disagree": 0}, "on_each_pair's_order": {"agree": 24, "disagree": 1, "too_close_to_tell": 3}}, "HSE06 against r²SCAN": {"on_each_member's_sign": {"agree": 8, "disagree": 0}, "on_each_pair's_order": {"agree": 25, "disagree": 0, "too_close_to_tell": 3}, "mean_difference": 0.515, "mean_absolute_difference_as_percent_of_the_mean_size": 13.2, "mean_absolute_difference_in_changes_between_members_as_percent_of_their_mean_size": 9.0}, "DD-PBE0 against r²SCAN": {"on_each_member's_sign": {"agree": 8, "disagree": 0}, "on_each_pair's_order": {"agree": 25, "disagree": 0, "too_close_to_tell": 3}, "mean_difference": 1.61, "mean_absolute_difference_as_percent_of_the_mean_size": 41.1, "mean_absolute_difference_in_changes_between_members_as_percent_of_their_mean_size": 13.9}, "HISS against r²SCAN": {"on_each_member's_sign": {"agree": 8, "disagree": 0}, "on_each_pair's_order": {"agree": 25, "disagree": 1, "too_close_to_tell": 2}, "mean_difference": 1.44, "mean_absolute_difference_as_percent_of_the_mean_size": 36.9, "mean_absolute_difference_in_changes_between_members_as_percent_of_their_mean_size": 27.1}, "HSE06, relaxed against r²SCAN": {"on_each_member's_sign": {"agree": 8, "disagree": 0}, "on_each_pair's_order": {"agree": 25, "disagree": 0, "too_close_to_tell": 3}, "mean_difference": 0.526, "mean_absolute_difference_as_percent_of_the_mean_size": 13.5, "mean_absolute_difference_in_changes_between_members_as_percent_of_their_mean_size": 8.9}}}, {"quantity": "the formation energy at charge +1, in eV", "methods_and_checks": ["Plane-wave PAW DFT in our DFT code, in periodic amorphous cells of about 72 metal atoms that a learned potential quenched and r²SCAN relaxed. r²SCAN found the structures, and the hybrids are single points there. DD-PBE0 has 1/ε∞ of exact exchange, and HISS is a double range-separated hybrid. Each site is an O that was chosen for having the largest share of its cell's highest filled level in r²SCAN. \"HSE06, relaxed\" is no single point, but has each structure converged again in HSE06. At each charge DFT relaxed starting structures about the site. Where a first round of those gave a form of the wanted sort, with an even number of electrons, a learned potential proposed more. The lowest form of that sort was taken, which needn't be the lowest in the cell. Where hops were searched, it then settled, step by step, into any lower minimum that it reaches with its charge kept, either over less than 0.2 eV or, if that minimum is no hop away, by a way no higher than its lowest hop. The film wasn't annealed about it. No atom comes or goes, and charge 0 is the perfect film. At +2 two O are bonded, as a peroxide. The first starts lay within about 3.5 Å of the chosen O, and were followed wherever they relaxed to. At +1 one hole is trapped, within 4.2 Å of the chosen O, and may lie on other atoms. A single hole counts as trapped if two atoms have at least 0.45 of its spin in r²SCAN, by Hirshfeld's moments. r²SCAN tends to spread a hole, and to distort the film too little about it. It may find none where a hybrid would, and the hybrids' single points may bind one too weakly. That, or a missed form, would make the correlation energy U too low. So a hole was also relaxed in HSE06 directly, with the metals pushed back from one O near the defect, and the spin set there. It began from r²SCAN's lowest minimum, or from the form with no hole, and r²SCAN's starts may include its result. In \"HSE06, relaxed\", levels and comparisons between sites take the lower of the two forms, unless that hole went over 4.2 Å away. Where it's over 0.1 eV the lower, those comparisons leave out the other methods' values that involve this charge, as a film's means always do. They leave out those values in every method where HSE06's hole didn't stay at the defect, and r²SCAN's lies over 0.2 eV above one that spread or went elsewhere. A formation energy has the Fermi level at the same method's conduction edge and has Kumagai and Oba's correction for a charge's images. A level (q/q′) is the Fermi level at which those charges' lowest forms tie. Unless they say otherwise, levels are counted from the same method's conduction edge in the perfect cell, with its atoms at rest, so a positive one is in the band. The valence edge is that cell's highest filled level, and a level under it means that the holes would rather be in the band. Two charges' forms may lie at different places, and what is calculated from both then includes the energy of that move. A site that has no such form, as one that traps nothing, has no value. At 30 sites of ten such defects in three compositions, r²SCAN's search was repeated with up to twice the starts and other random shakes. Of their 55 forms, 51 kept their energy within 0.05 eV. The other four differed by 0.3 to 0.5 eV (20 to 35% of r²SCAN's mean gap), two each way, so a search can miss a lower form. In cells four times as large, relaxed again in r²SCAN at the lower cutoff and with no new search, 55 formation energies moved by 0.13 eV, and 39 levels by 0.12 (root mean squares; both about 9% of that gap). Those of charged added O, of two holes and of two trapped electrons moved by up to 0.5. One lone hole spread further there. At the same structures, 16 r²SCAN levels differed in VASP by 0.04 eV, and 47 formation energies by 0.08 (root mean squares; 3 and 6% of that gap). From each method's conduction edge, 27 two-electron levels of added O, and of N, F or Cl in an O's place, lay on average 0.60 eV higher in r²SCAN than in the RPA with G₀W₀'s edge, and 0.42 higher in HSE06 (20 and 14% of G₀W₀'s gap). DD-PBE0's and HISS's differed from the RPA's by 2 and 4% of it (root mean squares). No energy or level of this defect in an amorphous film was compared with a measurement, so those and their trends with composition are unchecked. We found no sound measured energy of a peroxide of In, Ga or Zn. In crystals, the enthalpies of making Li₂O₂, SrO₂ and BaO₂ from their metals' oxides and O₂ were compared with measured ones, at 298 K and with r²SCAN's harmonic modes. HSE06's were too high by 0.29 eV for each added O (a root mean square; 49% of their size), which misses our bar of 0.2 eV, DD-PBE0's by 49%, HISS's by 41% and r²SCAN's by 27%. HSE06's changes between metals were off by 17% of the measured changes, within our bar of 50%. In crystalline β-Ga₂O₃ a spin resonance is put down to a hole that traps itself on one O, though that is disputed. r²SCAN's search found none there, which is a miss. HSE06's direct relaxation was added after that, and so doesn't count, but traps one, with its level 0.14 eV (3% of the gap) over the valence edge. HSE06's gap of amorphous InGaZnO₄ is 21% under measured ones, and DD-PBE0's and HISS's are 8 to 9% over."], "members": [{"member": "cell 1, site 106", "HSE06, relaxed": 2.6}, {"member": "cell 2, site 114", "r²SCAN": 1.98, "HSE06": 2.78, "DD-PBE0": 3.48, "HISS": 3.6, "HSE06, relaxed": 2.58}, {"member": "cell 3, site 156", "r²SCAN": 2.15, "HSE06": 2.56, "DD-PBE0": 3.04, "HISS": 2.87, "HSE06, relaxed": 2.49}, {"member": "cell 4, site 102", "HSE06, relaxed": 2.5}, {"member": "cell 5, site 76", "HSE06, relaxed": 2.98}, {"member": "cell 6, site 86", "r²SCAN": 1.91, "HSE06": 2.51, "DD-PBE0": 3.07, "HISS": 2.96, "HSE06, relaxed": 2.44}, {"member": "cell 7, site 114", "HSE06, relaxed": 2.67}, {"member": "cell 8, site 89", "r²SCAN": 1.42, "HSE06": 2.09, "DD-PBE0": 2.7, "HISS": 2.67, "HSE06, relaxed": 2.02}], "agreement": {"margin": 0.05, "all methods": {"on_each_member's_sign": {"agree": 4, "disagree": 0}, "on_each_pair's_order": {"agree": 4, "disagree": 2}}, "r²SCAN against HSE06, relaxed": {"on_each_member's_sign": {"agree": 4, "disagree": 0}, "on_each_pair's_order": {"agree": 4, "disagree": 1, "too_close_to_tell": 1}, "mean_difference": -0.518, "mean_absolute_difference_as_percent_of_the_mean_size": 21.7, "mean_absolute_difference_in_changes_between_members_as_percent_of_their_mean_size": 49.1}, "HSE06 against HSE06, relaxed": {"on_each_member's_sign": {"agree": 4, "disagree": 0}, "on_each_pair's_order": {"agree": 5, "disagree": 0, "too_close_to_tell": 1}, "mean_difference": 0.102, "mean_absolute_difference_as_percent_of_the_mean_size": 4.3, "mean_absolute_difference_in_changes_between_members_as_percent_of_their_mean_size": 22.5}, "DD-PBE0 against HSE06, relaxed": {"on_each_member's_sign": {"agree": 4, "disagree": 0}, "on_each_pair's_order": {"agree": 5, "disagree": 0, "too_close_to_tell": 1}, "mean_difference": 0.69, "mean_absolute_difference_as_percent_of_the_mean_size": 29.0, "mean_absolute_difference_in_changes_between_members_as_percent_of_their_mean_size": 63.6}, "HISS against HSE06, relaxed": {"on_each_member's_sign": {"agree": 4, "disagree": 0}, "on_each_pair's_order": {"agree": 5, "disagree": 0, "too_close_to_tell": 1}, "mean_difference": 0.642, "mean_absolute_difference_as_percent_of_the_mean_size": 27.0, "mean_absolute_difference_in_changes_between_members_as_percent_of_their_mean_size": 118.5}}}]}